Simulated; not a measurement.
{"formula": "Sr7GeN6", "space_group": "Pbcn", "property": "point defect", "of": {"defect": "Sr vacancy", "site": ["Sr", "8d", 0.0383, 0.2367, 0.5211]}, "method": {"name": "r²SCAN supercell at one k-point, searched from several starting structures in PBEsol, corrected for its size, and set against HSE06's band edges", "program": "VASP 6.6.1, with our DFT code for the band edges and the permittivity, and pydefect 0.10.1 for the correction"}, "notes": ["Aligned by the mean electrostatic potential, HSE06's valence-band top lies 0.53 eV below r²SCAN's, and its conduction-band bottom 0.03 eV below r²SCAN's, whose gap is 1.65 eV with the supercell's settings. Unless it is said below, a deep level stays put while those edges move, so its depth changes by that edge's shift.", "At a charge of 0 or above, the vacancy's holes can bond the anions around it in many ways. So further starting structures brought those anions together, or moved one towards the empty site. The most promising new structures, if any, were also relaxed in r²SCAN, and count where it finds them clearly lower. A still lower one isn't ruled out.", "The remaining notes are on the crystal's structure and ground state.", "The gap in r²SCAN is typically 20 to 30% too narrow, by our tests."], "caution": "Some of these results are doubtful; see the notes after them.", "structure": {"cell": {"a": 11.555, "b": 6.565, "c": 13.832}, "sites": [["Sr", "4c", 0, 0.0624, 0.25], ["Sr", "8d", 0.0383, 0.2367, 0.5211], ["Sr", "8d", 0.205, 0.3914, 0.1228], ["Sr", "8d", 0.2253, 0.3555, 0.8741], ["Ge", "4c", 0, 0.5725, 0.25], ["N", "8d", 0.0448, 0.4043, 0.3559], ["N", "8d", 0.1264, 0.2572, 0.7091], ["N", "8d", 0.1661, 0.0945, 0.9975]], "relaxed_in": "r²SCAN", "starting_structure": "a measured one from the Crystallography Open Database"}, "values": {"host_band_gap_eV": 2.15, "stable_charges": null, "transition_levels": [{"charges": "+1/0", "above_valence_band_eV": null, "below_conduction_band_eV": null}, {"charges": "0/-2", "above_valence_band_eV": null, "below_conduction_band_eV": null}], "formation_energy_with_fermi_level_at_valence_band_top_eV": {"+1": 1.54, "0": null, "-1": 4.16, "-2": 5.17}, "formation_energy_with_fermi_level_in_mid_gap_eV": null, "growth_for_these_energies": {"chemical_potentials_from_elements_at_0_K_eV": {"Sr": -0.54}, "in_equilibrium_with": ["solid Sr₂N from the Materials Project", "solid Sr₃GeN₃ from OQMD"]}, "unpaired_electrons": {"+1": 1, "0": 0, "-2": 0}, "capture_of_a_carrier": {"charge_before": -1, "captures": "electron", "zero_phonon_line_eV": 1.15, "relaxation_energy_eV": 0.37, "mean_phonon_energy_meV": 45, "huang_rhys_factor": 8.3, "classical_barrier_to_nonradiative_capture_eV": 0.4, "emission_peak_if_radiative_eV": 0.77, "emission_width_at_300_K_eV": 0.36}}, "ground_state": {"method": "r²SCAN", "program": "our DFT code", "energy_above_hull_meV_per_atom": 0, "magnetic_order": "none"}, "notes_on_the_results": {"notes": ["Charges from +4 to −2 were calculated, in a supercell of 112 atoms whose images lie 13.1 Å apart. There, at one mean-value k-point, away from Γ, VASP relaxed 37 defect structures with PBEsol, and then, with r²SCAN, the best at each charge that the defect held. A relaxation stops, often at its first step in the second functional, once it is predicted to gain under 4 meV more in the first or 8 meV in the second, and that gain is counted. One that runs out of steps may have up to 50 meV left. The size correction (after Kumagai and Oba) uses a static permittivity of 17 to 20 by axis. Of three sites it is on the one that is lowest at a charge of −2, by 0.23 and 0.32 eV in PBEsol. Its other charges were started only there, and on another site its levels may differ. Of the four sites that Sr has, only three were calculated.", "At a charge of −2, its 5 nearest N (at first 2.54 to 3.06 Å away) move about 0.25 Å outwards. At a charge of +1, with one unpaired electron and 62% of the atoms' spin on two N, one N atom nearby moves 2.7 Å, and then has 1 N at 1.28 Å. At a charge of +3, with one unpaired electron and 77% of the atoms' spin on two N, one N atom nearby moves 2.7 Å, and then has 1 N at 1.21 Å.", "By these energies the crystal can't form from N₂ at 1000 K and 1 bar (−1.03 eV for N), so the growth that needs the least of that gas is taken, whether or not it is the best.", "At a charge of −1 the defect can capture an electron from the conduction-band bottom, which frees 1.15 eV. The atoms then move, by 2.2 amu^½ Å in mass-weighted distance, and give 0.37 eV to phonons, so the emission peaks at 0.77 eV. Of that relaxation, 0.17 eV is the correction for the cell's size, mostly for the ions' polarisation beyond it. The motion and its forces are only those within the cell. By the forces that set off that motion, the phonons' mean energy is 45 meV, and so the Huang–Rhys factor is 8.3. That makes the band 0.30 eV wide at half its height in the cold, and 0.36 eV at 300 K. The two states' parabolas cross 0.40 eV up, which is the classical barrier to capture without light. Any error in HSE06's gap passes into these energies. This capture is at the level (−1/−2), 1.01 eV above the valence-band top and 1.15 eV below the conduction-band bottom. That isn't among the levels above, since the state at a charge of −1 misses being stable by 0.20 eV where it comes nearest. In that state, with one unpaired electron and 71% of the atoms' spin on two N, its 5 nearest N (at first 2.54 to 3.06 Å away) move about 0.25 Å outwards. Stiff modes rule the phonons' mean energy, so the Huang–Rhys factor is a lower bound. In our tests in GaN, this method's emission peaks were 0.15 to 0.9 eV too low.", "At a charge of +3, but for the move of the valence-band top to HSE06's, holes are bound hardly more deeply than in the perfect crystal, if at all, and may lie on the host. So that charge isn't counted. The closed shell at a charge of 0 came out unstable beside a stable open one, from whose structure it wasn't started. So a lower form or spin of it may have been missed, and its energy and levels aren't settled. That charge may be the lowest in mid-gap, so the energy there isn't settled. Whether a charge more positive than +1 is stable isn't known, since that turns on an energy that this method can't give.", "These numbers aren't settled, and are only for information. The charges that came out stable are +3, +1 and −2. With the Fermi level at the valence-band top, the formation energy came out at 0.21 eV at a charge of +4, 0.14 eV at +3, 0.93 eV at +2 and 2.93 eV at 0. Counted from the valence-band top, the runs put the level (+3/+1) at 0.70 eV and the level (+1/−2) at 1.21 eV. In mid-gap the formation energy came out at 2.61 eV.", "Its structure at a charge of 0 isn't described here, and may differ by bonds that are broken or made. Only the nearest neighbours are listed, so longer bonds may be left out."], "on_the_method": {"known_error": "This sort of defect wasn't checked systematically, but donors' levels deeper than 0.1 eV were 0.4 eV from measured ones on average, and anion vacancies' 0.6 eV; formation energies were 0.5 eV off for Schottky and Frenkel pairs, nearly all in halides, and a like calculation of neutral oxygen vacancies was 0.8 eV off."}}, "run_times": {"this_property": ["Our DFT code, r²SCAN single point (56 atoms, 8 k-points): 30 s on 4 vCPUs (AMD EPYC).", "Our DFT code, HSE06 single point with band energies (56 atoms, 6 k-points, bands at 1 k-point): 3.9 min on 32 vCPUs (AMD EPYC).", "Our DFT code, r²SCAN single point with band energies (56 atoms, 45 k-points, bands at 4 k-points): 21 s on 16 vCPUs (AMD EPYC).", "Our DFT code, r²SCAN DFPT Γ-point phonons, permittivity and Born charges with their ground state (56 atoms, 16 k-points, further k-points of its own for the field's response): 6.5 min on 16 vCPUs (AMD EPYC).", "pydefect, finite-size charge corrections, 35 runs: 2 to 3 s each on 4 vCPUs, summing to 87 s.", "Its runs, timed or not, include those on the perfect crystal, and any on an element, but not those behind its hull of competing phases."]}}